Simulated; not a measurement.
{"formula": "Au6Sn2Si", "space_group": "P2_1/c", "property": "orbital make-up of the electronic states", "method": {"name": "r²SCAN, with Löwdin's projections of the states", "program": "our DFT code", "known_error": "In our tests on 61 crystals, our DFT code and VASP agreed within 0.05 eV on a centre and 1 point on a share nine times in ten, but another choice of orbitals often changes a share by 10 to 60% of itself, and typically moves a centre by 0.1 eV, or by 0.3 for an early metal's d and 0.7 for a metal's p."}, "notes": ["Our DFT code projects the states on free atoms' orbitals, made orthogonal by Löwdin's method, and our own script averages over energy, so counts and shares are approximate.", "A shell's centre is the mean energy of the middle 80% of its filled states, over all its element's atoms, and its marks are the means around their 10% and 90% points. Its count includes its share of the bonds, so a formally empty shell has one too.", "Energies are from the Fermi level, and states are counted down to −12 eV, or −17 for Sn 5s, Sn 5p and Si 3p. A shell may have gaps between its marks, so its centre is a mean and needn't be a level. Weight in a distant band can pull a mark far out, and the centre too.", "Densities of states are of both spins, and are converged to about 5%, except beside narrow peaks and in dips. Those at the Fermi level are averaged over about 0.1 eV, so beside a steep edge they take in its tail.", "The rest of the states lies in shells that aren't named, such as most elements' outer s, or in no orbital, as between the atoms. Most metals' empty p shells aren't projected on, so their neighbours' counts and shares take in part of that weight.", "These states are calculated without spin–orbit coupling, which would split Au 5d and Sn 5p."], "values": {"filled_shells": {"Au 5d": {"electrons_per_atom": 9.7, "centre_eV": -4.94, "lower_mark_eV": -6.6, "upper_mark_eV": -3.2}, "Sn 5s": {"electrons_per_atom": 1.8, "centre_eV": -7.01, "lower_mark_eV": -9.5, "upper_mark_eV": -1.6}, "Sn 5p": {"electrons_per_atom": 2.6, "centre_eV": -3.76, "lower_mark_eV": -7.1, "upper_mark_eV": -0.6}, "Si 3p": {"electrons_per_atom": 3.0, "centre_eV": -4.65, "lower_mark_eV": -7.6, "upper_mark_eV": -0.7}}, "states_at_the_fermi_level_per_eV_per_atom": 0.36, "mean_states_per_eV_per_atom_in_ranges_from_the_fermi_level": {"−1.5 to 0 eV": 0.33, "−0.3 to 0 eV": 0.34, "0 to 0.3 eV": 0.4, "0 to 1.5 eV": 0.37}, "shares_at_the_fermi_level_percent": {"Sn 5p": 33, "Au 5d": 20, "Si 3p": 13, "Sn 5s": 5, "the rest": 29}, "states_at_the_fermi_level_per_eV_per_atom_of_its_element": {"Au 5d": 0.11, "Sn 5s": 0.085, "Sn 5p": 0.54, "Si 3p": 0.44}}, "structure": {"cell": {"a": 5.153, "b": 7.528, "c": 9.714, "beta": 105.53}, "sites": [["Au", "4e", 0.0272, 0.0726, 0.2493], ["Au", "4e", 0.1206, 0.6753, 0.9967], ["Au", "4e", 0.371, 0.1689, 0.9404], ["Sn", "4e", 0.4624, 0.0843, 0.6721], ["Si", "2a", 0, 0, 0]], "relaxed_in": "r²SCAN", "starting_structure": "a calculated one from the Alexandria database"}, "ground_state": {"method": "r²SCAN", "program": "our DFT code", "energy_above_hull_meV_per_atom": 95, "magnetic_order": "none"}, "notes_on_the_results": {"notes": ["Within 1.5 eV of the Fermi level the density of states, per eV and atom and averaged over about 0.1 eV, is highest (0.41) at +0.50 eV. Within 1.5 eV of the Fermi level it is lowest (0.30) at −0.40 eV."]}, "run_times": {"this_property": ["Our DFT code, r²SCAN single point with density of states (18 atoms, 140 k-points, 819-point k-mesh for the density of states): 51 s on 16 vCPUs (AMD EPYC)."]}}